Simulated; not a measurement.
{"property": "hyperfine couplings of a paramagnetic defect, as ESR and ENDOR would see them", "host": "silicon", "formula": "Si", "defect": "Te on a site of Si next to Te on a site of Si", "symbol": "Te_Si–Te_Si", "charge": 1, "spin_S": "1/2", "method": "Every coupling is calculated by DFT, and not measured, in the plane-wave PAW program VASP 6.6.1 (a patched build), with the tensors as in Szász, Hornos, Marsman and Gali (Phys. Rev. B 88, 075202). Each is under its method's name: the screened hybrid HSE06; DD-PBE0, an unscreened hybrid with a share of 1/ε∞ = 0.089 of exact exchange (with ε∞ from HSE06 in our DFT code); the meta-GGA r²SCAN; or the GGA PBEsol. With less exact exchange a trapped carrier tends to spread further. The cell has 216 sites, on r²SCAN's lattice from our DFT code, with the Γ point alone, a cutoff of 280 eV and the PAW files Si_GW and Te_GW. The starting structure and the spin came from an earlier search over sites, shapes and spins, in r²SCAN and HSE06 in our DFT code. HSE06 relaxed it at that spin, aiming at forces under 0.05 eV/Å. Each method was then made self-consistent at that one structure and spin, from HSE06's orbitals. To show the one k-point's error, which is probably smaller in the hybrids, PBEsol was also run on a 2×2×2 Monkhorst–Pack mesh. It leaves out the frozen core's polarisation at Si and Te. The calculation is scalar-relativistic, with no spin–orbit coupling, and so has no g shift and no orbital term. It has no vibrations either. Nuclear spins, moments and abundances are from EasySpin's table, after Stone (IAEA INDC(NDS)-0658 and 0650).", "lab_check": "For nuclei other than transition-metal guests' own, the method passed its check against 73 measured couplings of 45 centres: HSE06's median error in a coupling's size was 7%, with 65 within 30%. DD-PBE0's was 7%, r²SCAN's 10% and PBEsol's 19%. HSE06's median error in 16 measured quadrupole couplings' sizes was 8%, and 58 of 71 centres had the point group of their source's model. Signs weren't checked, and many of the measured values were read from abstracts or from others' tables. Another 8 measured centres have no finished calculation.", "known_error": "In tests in HSE06 on a few centres, the largest coupling of the atom with the most spin changed by up to 7% in a cell twice as large (5 centres, in SiC, AlN, Si₃N₄ and HfO₂), by up to 3% with a higher cutoff and finer grids (9 centres), and by under 1% when relaxed further (10). In the first two of those tests, weaker couplings changed by up to 11% and 6%. All of those were at the Γ point. For five more centres in smaller cells of InGaZnO₄, In₂O₃ and ZnO, three of them at a mean-value point, the higher cutoff and finer grids changed none by over 4%. In narrower gaps the spin reaches further, and the errors are larger: for Se⁺ in Si, in PBEsol, 512 sites on a mesh changed the nearest Si's coupling by about 20%, and a weaker one by over a factor of two. Each PAW file was tested on a few small radicals or free ions, against all-electron X2C in PySCF in the same functional, with the coupling's operator by our own code. Each isotope below has VASP's error in a for the worst test with s-like spin, and for the worst with pure p or d spin, whose a comes from polarisation alone, where there was such a test. Those errors are percentages of the all-electron HSE06 value, and a positive one lies on the side away from zero. With p or d spin, much of r²SCAN's and PBEsol's difference from HSE06 in a is this error in the core's treatment, so b and the atoms' spins compare the functionals more fairly. The field gradients weren't tested in that way. Quadrupole couplings of B, Zn, Ga, Ge and In may be somewhat off. Searching 61 defects again, with three times the random moves, found a lower state at 7 of their 183 stable charges (4%).", "definitions": "Couplings are for H = S·A·I, with the state's whole spin S, and include the sign of the isotope's magnetic moment. The isotropic part a is the contact term. The axial part b is half of the dipolar principal value of largest size, so an axial tensor has a + 2b along its axis and a − b across it. At g = 2, 28.0 MHz splits a line by 1 mT. Vzz is the electric field gradient's principal value of largest size, and η is |Vxx − Vyy|/|Vzz|. In the methods other than HSE06, b and Vzz are from the principal values whose axes lie nearest to HSE06's. An atom's spin is the net spin, in electrons, of all the space that is nearer to it than to any other atom, so a vacancy's is shared among its neighbours. The parts by angular momentum are those within its PAW sphere, which misses much of a diffuse orbital and can take in some of a neighbour's. Places are in Å from the defect's middle. They and the axes are in the Cartesian frame of the primitive cell below. A small v is a vacancy.", "notes": ["In HSE06 23% of the net spin lies on the half of the cell's atoms that are furthest from the defect and from its main spins, so its couplings probably depend on the cell's size.", "In PBEsol on the mesh a level is partly filled, or a filled one lies above an empty one, so there the state isn't a gapped ground state at this spin."], "structure_in_HSE06": {"in_words": "One Te lies on a 4-fold site of Si, with 3 Si at 2.57 Å. One Te lies 0.95 Å from a 4-fold site of Si, with 6 Si at 2.56 to 3.25 Å. Those two atoms are 3.35 Å apart.", "atoms_as_element_x_y_z_spin": ["Te -0.96 0.98 0.96 0.02", "Te 0.96 -0.98 -0.96 0.03", "Si 1.99 1.14 -1.99 0.09", "Si -2.45 2.46 -0.51 0.01", "Si 0.51 2.46 2.45 0.01", "Si -2.45 -0.50 2.45 0.01", "Si -1.15 -1.99 -2.01 0.09", "Si 2.01 -1.99 1.15 0.09", "Si 0.41 -3.22 -3.23 0.00", "Si 3.23 -3.22 -0.41 0.00", "Si 3.23 -0.41 -3.23 0.00"]}, "spin_on_all_atoms_by_element": {"HSE06": {"Si": 0.96, "Te": 0.04}, "DD-PBE0": {"Si": 0.95, "Te": 0.04}, "r²SCAN": {"Si": 0.96, "Te": 0.04}, "PBEsol": {"Si": 0.95, "Te": 0.04}, "PBEsol on the mesh": {"Si": 0.95, "Te": 0.05}}, "isotopes": {"¹²⁵Te": {"I": "1/2", "γ/2π_MHz/T": -13.545, "natural_abundance_percent": 7.07, "tests_on_radicals": {"with s-like spin": {"all_electron_a_in_HSE06_MHz": -3150, "VASP's_error_percent": {"HSE06": -4, "r²SCAN": -17, "PBEsol": 0}}, "with pure p spin": {"all_electron_a_in_HSE06_MHz": 307, "VASP's_error_percent": {"HSE06": 92, "r²SCAN": 212, "PBEsol": 50}}, "VASP's_error_in_b_in_HSE06_percent": 3}}, "²⁹Si": {"I": "1/2", "γ/2π_MHz/T": -8.465, "natural_abundance_percent": 4.6832, "tests_on_radicals": {"with s-like spin": {"all_electron_a_in_HSE06_MHz": -416, "VASP's_error_percent": {"HSE06": 1, "r²SCAN": -5, "PBEsol": 2}}, "with pure p spin": {"all_electron_a_in_HSE06_MHz": -145, "VASP's_error_percent": {"HSE06": 3, "r²SCAN": -15, "PBEsol": 8}}, "VASP's_error_in_b_in_HSE06_percent": -1}}}, "about_the_shells": "No symmetry was imposed on the runs. The approximate point group has those of the crystal's operations that keep the nearby atoms within 0.07 Å (0.2 Å in a flexible network, if its bonds match), and the main spins and their couplings within 15%, in HSE06 or on a mesh if one was run. Spins and tensors are averaged over it, since the supercell and its k-point often have less symmetry than the defect. Where they split like nuclei by more than that, the group found is too low. A shell is the nuclei of one element that lie about as far from the defect's middle and whose principal values match within about 5% of the largest, by symmetry or by chance. Its values are their mean, and its place, neighbours and axis are those of one of them. Only the defect's own atoms, those with the most spin and the most strongly coupled are given, and none that lies nearly as close to the defect's image in the next cell. The values are for one frozen structure, whose spin can be gathered on fewer atoms than ESR finds. A real centre that hops or tunnels between like distortions shows their average, and one on another of the host's sites may differ.", "approximate_point_group": "C3v", "shells": [{"nucleus": "¹²⁵Te", "count": 1, "role": "the defect's own", "place_Å": "0.96 -0.98 -0.96", "from_the_nearest_atom_with_the_most_spin_Å": 2.56, "neighbours": "3 Si at 2.56 to 2.57 Å", "spin_on_each_atom": {"HSE06": 0.027, "DD-PBE0": 0.029, "r²SCAN": 0.023, "PBEsol": 0.03, "PBEsol on the mesh": 0.033}, "spin_in_its_sphere_in_HSE06": {"s": 0.025, "p": -0.003, "d": 0.005}, "isotropic_a_MHz": {"HSE06": -1933, "DD-PBE0": -1710, "r²SCAN": -1780, "PBEsol": -1352, "PBEsol on the mesh": -1398}, "axial_b_MHz": {"HSE06": -47.4, "DD-PBE0": -40.8, "r²SCAN": -50.0, "PBEsol": -32.1, "PBEsol on the mesh": -33.3}, "principal_values_in_HSE06_MHz": [-2028, -1886, -1886], "axis_of_b_in_HSE06": "0.58 -0.58 -0.58"}, {"nucleus": "¹²⁵Te", "count": 1, "role": "the defect's own", "place_Å": "-0.96 0.98 0.96", "from_the_nearest_atom_with_the_most_spin_Å": 4.18, "neighbours": "3 Si at 2.57 Å", "spin_on_each_atom": {"HSE06": 0.015, "DD-PBE0": 0.015, "r²SCAN": 0.015, "PBEsol": 0.015, "PBEsol on the mesh": 0.016}, "spin_in_its_sphere_in_HSE06": {"s": 0.003, "p": 0.001, "d": 0.003}, "isotropic_a_MHz": {"PBEsol on the mesh": -144}, "axial_b_MHz": {"PBEsol": -5.95, "PBEsol on the mesh": -9.46}, "principal_values_in_HSE06_MHz": [-234, -206, -206], "axis_of_b_in_HSE06": "0.58 -0.58 -0.58"}, {"nucleus": "²⁹Si", "count": 3, "role": "the one with the most spin in HSE06", "place_Å": "-1.15 -1.99 -2.01", "neighbours": "3 Si at 2.33 to 2.34 Å and 1 Te at 2.57 Å", "spin_on_each_atom": {"HSE06": 0.085, "DD-PBE0": 0.079, "r²SCAN": 0.086, "PBEsol": 0.066, "PBEsol on the mesh": 0.065}, "spin_in_its_sphere_in_HSE06": {"s": 0.002, "p": 0.028}, "isotropic_a_MHz": {"r²SCAN": -17.8, "PBEsol": -6.77, "PBEsol on the mesh": -11.1}, "axial_b_MHz": {"HSE06": -9.27, "DD-PBE0": -8.7, "r²SCAN": -9.78, "PBEsol": -7.19, "PBEsol on the mesh": -7.13}, "principal_values_in_HSE06_MHz": [-29.9, -2.16, -2.07], "axis_of_b_in_HSE06": "0.58 0.57 0.57"}, {"nucleus": "²⁹Si", "count": 3, "place_Å": "0.43 -5.87 -0.43", "from_the_nearest_atom_with_the_most_spin_Å": 4.48, "neighbours": "4 Si at 2.36 Å", "spin_on_each_atom": {"HSE06": 0.002, "DD-PBE0": 0.002, "r²SCAN": 0.002, "PBEsol": 0.003, "PBEsol on the mesh": 0.003}, "spin_in_its_sphere_in_HSE06": {"s": 0.002}, "isotropic_a_MHz": {"PBEsol": -21.1, "PBEsol on the mesh": -16.0}, "axial_b_MHz": {"HSE06": 0.11, "DD-PBE0": 0.1, "r²SCAN": 0.13, "PBEsol": 0.08, "PBEsol on the mesh": 0.08}, "principal_values_in_HSE06_MHz": [-19.0, -18.9, -18.7], "axis_of_b_in_HSE06": "0.69 0.18 -0.69"}, {"nucleus": "²⁹Si", "count": 3, "place_Å": "-5.05 -0.41 -0.42", "from_the_nearest_atom_with_the_most_spin_Å": 4.49, "neighbours": "4 Si at 2.35 to 2.36 Å", "spin_on_each_atom": {"HSE06": 0.004, "DD-PBE0": 0.004, "r²SCAN": 0.004, "PBEsol": 0.004, "PBEsol on the mesh": 0.005}, "spin_in_its_sphere_in_HSE06": {"s": 0.002}, "isotropic_a_MHz": {"PBEsol": -21.0, "PBEsol on the mesh": -16.1}, "axial_b_MHz": {"HSE06": -0.23, "DD-PBE0": -0.21, "r²SCAN": -0.28, "PBEsol": -0.16, "PBEsol on the mesh": -0.16}, "principal_values_in_HSE06_MHz": [-18.8, -18.1, -18.0], "axis_of_b_in_HSE06": "0.69 -0.51 -0.51"}, {"nucleus": "²⁹Si", "count": 6, "place_Å": "0.42 5.04 -5.88", "from_the_nearest_atom_with_the_most_spin_Å": 5.73, "neighbours": "4 Si at 2.35 to 2.36 Å", "spin_on_each_atom": {"HSE06": 0.006, "DD-PBE0": 0.006, "r²SCAN": 0.006, "PBEsol": 0.005, "PBEsol on the mesh": 0.007}, "spin_in_its_sphere_in_HSE06": {"s": 0.002, "p": 0.001}, "isotropic_a_MHz": {"HSE06": -18.0, "DD-PBE0": -17.2, "r²SCAN": -17.0, "PBEsol": -17.2, "PBEsol on the mesh": -14.4}, "axial_b_MHz": {"HSE06": -0.33, "DD-PBE0": -0.31, "r²SCAN": -0.35, "PBEsol": -0.24, "PBEsol on the mesh": -0.35}, "principal_values_in_HSE06_MHz": [-18.7, -17.7, -17.7], "axis_of_b_in_HSE06": "0.75 -0.52 0.41"}, {"nucleus": "²⁹Si", "count": 3, "place_Å": "5.91 -5.90 -0.43", "from_the_nearest_atom_with_the_most_spin_Å": 5.75, "neighbours": "4 Si at 2.34 to 2.36 Å", "spin_on_each_atom": {"HSE06": 0.004, "DD-PBE0": 0.005, "r²SCAN": 0.005, "PBEsol": 0.005, "PBEsol on the mesh": 0.005}, "spin_in_its_sphere_in_HSE06": {"s": 0.002, "p": 0.001}, "isotropic_a_MHz": {"HSE06": -17.8, "DD-PBE0": -17.4, "r²SCAN": -17.1, "PBEsol": -17.8, "PBEsol on the mesh": -14.5}, "axial_b_MHz": {"HSE06": -0.33, "DD-PBE0": -0.35, "r²SCAN": -0.38, "PBEsol": -0.38, "PBEsol on the mesh": -0.3}, "principal_values_in_HSE06_MHz": [-18.5, -17.6, -17.4], "axis_of_b_in_HSE06": "0.70 -0.70 -0.16"}, {"nucleus": "²⁹Si", "count": 3, "place_Å": "-2.45 -0.50 2.45", "from_the_nearest_atom_with_the_most_spin_Å": 4.88, "neighbours": "3 Si at 2.33 to 2.35 Å and 1 Te at 2.57 Å", "spin_on_each_atom": {"HSE06": 0.011, "DD-PBE0": 0.011, "r²SCAN": 0.012, "PBEsol": 0.012, "PBEsol on the mesh": 0.01}, "spin_in_its_sphere_in_HSE06": {"p": 0.002, "d": 0.001}, "isotropic_a_MHz": {"PBEsol": -2.11, "PBEsol on the mesh": -4.47}, "axial_b_MHz": {"HSE06": -0.81, "DD-PBE0": -0.88, "r²SCAN": -0.96, "PBEsol": -0.92, "PBEsol on the mesh": -0.55}, "principal_values_in_HSE06_MHz": [-3.53, -1.11, -1.1], "axis_of_b_in_HSE06": "0.65 0.40 -0.65"}], "agreement_between_methods": {"about": "Each is against HSE06. The overlap is 1 − Σ|s − s′|/Σ(|s| + |s′|) over all atoms, and is 1 where their spins are the same. The counts and the mean are over the shells above that have a principal value of 5 MHz or more in HSE06, and the mean is of the changes' sizes, in the principal value whose axis lies nearest to that of HSE06's largest.", "DD-PBE0": {"overlap_of_the_atoms'_spins": 0.98, "shells_with_the_same_sign_of_a": "7 of 7", "same_strongest_shell": true, "mean_change_in_the_largest_principal_value_percent": 5}, "r²SCAN": {"overlap_of_the_atoms'_spins": 0.98, "shells_with_the_same_sign_of_a": "7 of 7", "same_strongest_shell": true, "mean_change_in_the_largest_principal_value_percent": 7}, "PBEsol": {"overlap_of_the_atoms'_spins": 0.93, "shells_with_the_same_sign_of_a": "7 of 7", "same_strongest_shell": true, "mean_change_in_the_largest_principal_value_percent": 13}}, "host_crystal": {"space_group": "Fd-3m", "primitive_cell_Å": ["0.0000 2.7221 -2.7221", "-2.7221 -2.7221 0.0000", "0.0000 2.7221 2.7221"], "supercell_matrix": [[-3, -6, -3], [-3, 0, 3], [-3, 0, -3]], "nearest_image_Å": 16.3}, "run_times": ["a rough start in PBEsol or PBEsol+U, an HSE06 relaxation, and the couplings in HSE06 and then in the three other methods, and in PBEsol on a mesh, in VASP (216 atoms): 4,202 s on 32 vCPUs (AMD EPYC)."]}